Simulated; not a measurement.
{"formula": "AgPtF5", "space_group": "C2/c", "property": "refractive index and optical absorption", "method": {"name": "r²SCAN by independent particles, moved to HSE06's gap, without excitons, local fields, phonons or spin–orbit coupling", "program": "dft", "known_error": "In our tests on 54 crystals with direct gaps over 1.2 eV, it missed the refractive index measured below the gap by 3% on average, while Abbe numbers were about a quarter too high, and absorption near the edge was often only half the measured."}, "notes": ["The onsets share the error of HSE06's gap. We have no test on such crystals, and in our tests on nine compounds of Pd, Pt or Ir without moments, none an oxide, fluoride or chloride, HSE06 missed the measured gap by 0.3 eV on average, either way.", "Coordinates of k are in the reciprocal axes of the conventional cell.", "The remaining notes are on the crystal's structure and ground state.", "r²SCAN puts Cu's and Ag's filled d levels too high, so such a compound's gap is typically 1 to 2 eV too narrow, and can close."], "caution": "Some of these results are doubtful; see the notes after them.", "values": {"refractive_index_at_long_wavelengths": 2.23, "electronic_permittivity": 4.99, "refractive_index_at_589_nm": 1.91, "refractive_index_at_589_nm_by_polarisation": {"at 7° from c": 1.77, "nearly perpendicular to the bc plane": 1.86, "along b": 2.11}, "birefringence_at_long_wavelengths": 0.346, "birefringence_at_589_nm": 0.338, "abbe_number": null, "onset_of_direct_absorption_at_1_per_μm_eV": 1.35, "onset_above_band_gap_eV": 0.01, "onset_of_direct_absorption_at_10_per_μm_eV": 1.46, "direct_absorption_at_589_nm_per_μm": 9.1, "efficiency_of_an_ideal_solar_cell_0.5_μm_thick_by_direct_absorption_percent": 33.1}, "structure": {"cell": {"a": 8.794, "b": 6.916, "c": 7.438, "beta": 110.83}, "sites": [["Ag", "4e", 0, 0.47, 0.25], ["Pt", "4a", 0, 0, 0], ["F", "4e", 0, 0.101, 0.25], ["F", "8f", 0.054, 0.2693, 0.9735], ["F", "8f", 0.2276, 0.0725, 0.6236]], "relaxed_in": "r²SCAN", "starting_structure": "a calculated one from the Alexandria database"}, "ground_state": {"method": "r²SCAN", "program": "dft", "energy_above_hull_meV_per_atom": 33, "magnetic_order": "none"}, "notes_on_the_results": {"notes": ["Every transition is moved up by 0.89 eV, which makes the least direct gap 1.34 eV, as in HSE06. That is also its band gap.", "The transition across r²SCAN's least direct gap, at the zone-boundary point k = (1, 0, 0), is weak: its Kane energy 2|p|²/m is 0.05 eV, as a mean over polarisations. The first transition at that point whose mean Kane energy is 1 eV or more lies 2.24 eV higher.", "Some polarisation reaches 1 per μm at 1.34 eV, and at 1.43 eV all of them do, a spread of 0.09 eV. The first polarisation lies along b and the last along c, 90° apart.", "Up to 8 eV, the mean ε₂, smoothed by 0.1 eV, has peaks of 5.2 at 1.6 eV, 6.9 at 3.6 eV and 1.6 at 6.8 eV.", "Light of 589 nm lies above the direct gap, so the index there is the real part of a complex one, which we haven't tested and which can change fast with the wavelength. The mean index rises by 0.0192 from 656 to 486 nm, for an Abbe number of 47.6, which doesn't count, since the crystal absorbs at or near those wavelengths.", "Sunlight (AM1.5G) offers 35.1 mA/cm² above the band gap of 1.34 eV, of which a film 500 nm thick on a mirror, with no reflection at its front, absorbs 34.5. With only the radiative loss of a perfect absorber with that gap, a film's efficiency would be 33.1%. That is as uncertain as the absorption near the edge.", "The shift exceeds the gap that it corrects, so the strength of the absorption near the edge is uncertain. If p, d or f levels of Pt form a band edge, spin–orbit coupling mixes them, which can brighten a weak or forbidden transition, though not one that parity forbids, and can shrink the spread between polarisations.", "Spin–orbit coupling, which is left out, widens the least direct gap by 0.07 eV, and may move the onsets by as much.", "The remaining notes are on the crystal's structure and ground state.", "The crystal lies 33 meV per atom above another structure of this formula, one built by analogy with a form of AgGeF₅, in space group C2/c too but with its atoms arranged differently."]}, "run_times": {"this_property": ["HSE06 single point with band energies (14 atoms, 75 k-points, bands at 8 k-points): 27 s on 16 vCPUs (AMD EPYC).", "r²SCAN single point with independent-particle optics (14 atoms, 192 k-points, 48-point k-mesh for the optics, 127 bands, k·p interpolation between the k-points): 75 s on 4 vCPUs (AMD EPYC).", "r²SCAN single point with independent-particle optics (14 atoms, 192 k-points, 1 k-point for the optics, 27 empty bands): 31 s on 4 vCPUs (AMD EPYC).", "Together these used 14 vCPU-minutes."]}}